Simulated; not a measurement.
{"formula": "C3H4Cl2N4O4", "space_group": "Cc", "property": "spin–orbit splittings at the band edges", "method": {"name": "r²SCAN with spin–orbit coupling", "program": "dft", "known_error": "In our tests on 11 semiconductors with no atom heavier than tellurium, r²SCAN's split-off energies were typically 5% under the measured ones (in Carrier and Wei, arXiv:cond-mat/0403409), while its gaps are usually too narrow, and its spin splittings have had only one test against measurement (Sakano et al., arXiv:1205.3005)."}, "notes": ["The bands, and so the gap, were made self-consistent with spin–orbit coupling, with no atom moved.", "Coordinates of k are in the reciprocal axes of the conventional cell.", "The remaining notes are on the crystal's structure and ground state.", "In a crystal of molecules, the gap in r²SCAN+rVV10 was typically 35 to 45% narrower than by G₀W₀ in our tests."], "values": {"r²SCAN_gap_without_the_coupling_eV": 2.08, "r²SCAN_gap_with_the_coupling_eV": 2.08, "valence_top_at": "zone-boundary point k = (0.5, 0.5, 0)", "conduction_bottom_at": "zone-boundary point k = (0, 1, 0)", "valence_spin_splitting_meV": 0, "valence_spin_splitting_coefficient_α_eV_Å": "under 0.05", "conduction_spin_splitting_meV": 0, "conduction_spin_splitting_coefficient_α_eV_Å": "under 0.05"}, "structure": {"cell": {"a": 5.901, "b": 16.4, "c": 8.336, "beta": 100.32}, "sites": [["C", "4a", 0, 0.0877, 0], ["C", "4a", 0.1392, 0.1495, 0.1118], ["C", "4a", 0.1644, 0.1327, 0.7572], ["H", "4a", 0.0791, 0.1357, 0.6305], ["H", "4a", 0.1828, 0.1947, 0.8039], ["H", "4a", 0.3351, 0.1056, 0.7638], ["H", "4a", 0.4338, 0.4629, 0.2798], ["O", "4a", 0.1717, 0.2938, 0.1205], ["O", "4a", 0.1929, 0.0873, 0.3726], ["O", "4a", 0.3566, 0.2585, 0.4844], ["O", "4a", 0.4341, 0.3178, 0.8246], ["N", "4a", 0.0206, 0.0837, 0.8443], ["N", "4a", 0.0485, 0.238, 0.0665], ["N", "4a", 0.0822, 0.1383, 0.2889], ["N", "4a", 0.3664, 0.455, 0.5772], ["Cl", "4a", 0.1888, 0.4787, 0.9537], ["Cl", "4a", 0.433, 0.1438, 0.1228]], "relaxed_in": "r²SCAN+rVV10", "starting_structure": "a measured one from the Crystallography Open Database"}, "ground_state": {"method": "r²SCAN+rVV10", "program": "dft", "energy_above_hull_meV_per_atom": 662, "magnetic_order": "none"}, "notes_on_the_results": {"notes": ["Without the coupling, neither edge is a threefold level that lies clear of the other bands, so no split-off energy is given.", "Spins at the valence edge: the band's two branches lie within 1 meV of each other. Near the zone-boundary point k = (0.5, 0.5, 0) they have no splitting that is linear in k, or one with a coefficient under 0.05 eV Å. The fit gives about 0.006, which is too small to be resolved here.", "Spins at the conduction edge: the band's two branches lie within 1 meV of each other. Near the zone-boundary point k = (0, 1, 0) they have no splitting that is linear in k, or one with a coefficient under 0.05 eV Å."]}, "run_times": {"this_property": ["r²SCAN single point (34 atoms, 24 k-points): 20 s on 4 vCPUs (AMD EPYC).", "r²SCAN single point (34 atoms, 108 k-points): 19 s on 16 vCPUs (Intel Xeon).", "r²SCAN single point with band energies, 2 runs (34 atoms, 24 k-points): 13 s (bands at 28 k-points) and 21 s (bands at 70 k-points) on 16 vCPUs (AMD EPYC).", "r²SCAN+SOC single point with band energies (34 atoms, 24 k-points, with a search for the band edges over many further k-points): 97 s on 16 vCPUs (AMD EPYC).", "Together these used 41 vCPU-minutes."]}}